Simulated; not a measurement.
{"formula": "Sr3CaHf4O12", "space_group": "Pm", "property": "Pockels effect", "method": {"name": "r²SCAN perturbation theory for χ⁽²⁾, the Raman tensors, the Born charges and the vibrations at Γ, in a clamped cell at 0 K and at low optical frequency", "program": "The DFT code, with our own scripts for combining those by Veithen, Gonze and Ghosez's formula", "known_error": "In our tests on ten bulk crystals with gaps over 1.5 eV in r²SCAN, a main entry was typically 16% from the measured one and 0.6 to 1.3 times it, but three or four times off against films of AlN and GaN, and other entries were rougher."}, "notes": ["r is in Voigt's notation, with x, y and z along a, b and c. Symmetry gives the entries that aren't listed, and all change sign in the inverted crystal.", "Each largest value is over all polarisations of the light and directions of the field. The field's sense, which isn't given, is the one that makes r positive, and its parts' signs follow that.", "A field E changes the refractive index n by −n³rE/2.", "The electrons' and the ions' parts are given for the six largest entries only.", "The values leave out spin–orbit coupling.", "The remaining notes are on the crystal's structure and ground state.", "The gap in r²SCAN is typically 20 to 30% too narrow, by our tests."], "values": {"largest_r_pm_per_V": 1.04, "largest_n3r_pm_per_V": 8.63, "largest_n3r_over_the_permittivity_along_the_field_pm_per_V": 0.31, "of_the_largest_r": {"light_polarised": "along a", "field": "at θ = 74° from z and φ = 0° from x", "electrons_part_pm_per_V": 0.11, "ions_part_pm_per_V": 0.92, "clamped_permittivity_along_the_field": 28.4, "vibrations_that_give_most": [{"frequency_cm-1": 198, "part_pm_per_V": 0.48, "kinetic_energy": "41% on O, 28% on Sr, 18% on Ca and 13% on Hf"}, {"frequency_cm-1": 165, "part_pm_per_V": 0.27, "kinetic_energy": "56% on O, 23% on Hf and 13% on Sr"}]}, "of_the_largest_n3r_over_the_permittivity": {"light_polarised": "along a", "field": "at θ = 82° from z and φ = 0° from x", "refractive_index": 2.025, "r_pm_per_V": 1.03, "electrons_part_pm_per_V": 0.12, "ions_part_pm_per_V": 0.91, "clamped_permittivity_along_the_field": 27.8, "vibrations_that_give_most": [{"frequency_cm-1": 198, "part_pm_per_V": 0.49, "kinetic_energy": "41% on O, 28% on Sr, 18% on Ca and 13% on Hf"}, {"frequency_cm-1": 165, "part_pm_per_V": 0.23, "kinetic_energy": "56% on O, 23% on Hf and 13% on Sr"}]}, "r_pm_per_V": {"r11": -1.0, "r62": 0.65, "r42": -0.58, "r31": 0.33, "r53": 0.32, "r13": -0.28, "r21": 0.27, "r23": -0.25, "r51": -0.08, "r33": -0.07}, "electrons_parts_pm_per_V": {"r11": -0.12, "r62": 0.06, "r42": -0.04, "r31": 0.04, "r53": 0.04, "r13": 0.0}, "ions_parts_pm_per_V": {"r11": -0.88, "r62": 0.59, "r42": -0.55, "r31": 0.29, "r53": 0.27, "r13": -0.28}, "refractive_indices_for_light_polarised": {"along b": 2.016, "at θ = 28° from z and φ = 0° from x": 2.019, "at θ = 62° from z and φ = 180° from x": 2.027}}, "structure": {"cell": {"a": 5.718, "b": 8.121, "c": 5.782, "beta": 90.16}, "sites": [["Sr", "1a", 0, 0, 0], ["Sr", "1a", 0.4846, 0, 0.507], ["Sr", "1b", 0.4981, 0.5, 0.4436], ["Ca", "1b", 0.9856, 0.5, 0.9306], ["Hf", "2c", 0.4928, 0.2525, 0.9738], ["Hf", "2c", 0.9938, 0.2519, 0.4712], ["O", "1a", 0.5635, 0, 0.9655], ["O", "1a", 0.9202, 0, 0.4485], ["O", "1b", 0.0655, 0.5, 0.5124], ["O", "1b", 0.3994, 0.5, 0.9856], ["O", "2c", 0.2092, 0.2093, 0.757], ["O", "2c", 0.2846, 0.2158, 0.2631], ["O", "2c", 0.7085, 0.2872, 0.6882], ["O", "2c", 0.7877, 0.3009, 0.1794]], "relaxed_in": "r²SCAN", "starting_structure": "a calculated one from the Materials Project"}, "ground_state": {"method": "r²SCAN", "program": "dft", "energy_above_hull_meV_per_atom": 8, "magnetic_order": "none"}, "notes_on_the_results": {"notes": ["The electrons' response keeps r²SCAN's own gap, which is about 4.8 eV on its k-mesh, though a mesh can miss the band edges. The cell is clamped, as above its acoustic resonances, so the part that a piezoelectric strain adds is left out.", "The product n³r is largest for about the same light and field as r."]}, "run_times": {"this_property": ["r²SCAN DFPT Raman tensors and χ⁽²⁾ with their ground state (20 atoms, 18 k-points, 100-point k-mesh for the density and further k-points of its own for the field's response): 6.2 min on 16 vCPUs (AMD EPYC).", "r²SCAN DFPT Γ-point phonons, permittivity and Born charges with their ground state (20 atoms, 36 k-points, further k-points of its own for the field's response): 1.8 min on 16 vCPUs (Intel Xeon).", "Together these used 2.1 vCPU-hours."]}}